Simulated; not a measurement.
{"formula": "C21H28Cl6O3", "space_group": "P1", "property": "relaxed structure and formation energy", "method": {"name": "r²SCAN+rVV10", "program": "dft", "known_error": "On molecular and organic crystals with hydrogen in our tests, none with a Hubbard U, it put 14 formation energies 0.1 eV per atom below their measured enthalpies, and made volumes 5% too small, on average. Its competing phases and elements may have used any of our builds. Put on one zero, their energies agreed within 0.13 meV per atom in nine of ten, but about one magnetic run in fifty ended in another state."}, "notes": ["The hull is built from a list of measured and predicted phases of these elements, in the same method. Most of those were relaxed by a learned potential and then loosely by DFT, which in a few left the potential's cell as it was.", "The formation energy leaves out zero-point energy, which matters with so much hydrogen.", "The cohesive energy is relative to free atoms, and not to free molecules.", "An organic compound can lie far above the hull and still keep, since its bonds change only over high barriers.", "The groups are judged by their atoms' distances, and leave out bonds to metals.", "A label such as C1 counts that element's sites, in the structure's order.", "The formation energy is relative to graphite, H₂ molecules, O₂ molecules and Cl₂ molecules.", "Our list of phases has no other structure of this formula, so none was compared.", "In a crystal of molecules, the gap in r²SCAN+rVV10 was typically 35 to 45% narrower than by G₀W₀ in our tests."], "values": {"formation_energy_eV_per_atom": -0.238, "energy_above_hull_meV_per_atom": 166, "cohesive_energy_eV_per_atom": 4.44, "band_gap_eV": 2.9, "gap_is_direct": false, "least_direct_gap_eV": 2.92, "density_g_per_cm3": 1.58, "volume_Å3_per_atom": 9.79, "magnetic_order": "none", "covalent_groups_of_non_metals_per_formula_unit": {"C19H26O3": 1, "CHCl3": 2}, "dimensions_of_bonding": 0, "is_polar": true, "nearest_neighbours_Å": {"H–O": 0.97, "C–H": 1.08, "C–O": 1.35, "C–C": 1.38, "C–Cl": 1.77}, "neighbours": {"C1, C6 and C21": "1 H at 1.10 Å and 3 C at 1.52 to 1.54 Å", "C2, C12, C13, C15, C16 and C19": "2 H at 1.09 to 1.10 Å (105 to 108° apart) and 2 C at 1.51 to 1.55 Å (C–C–C 103 to 114°)", "C3 and C18": "3 C at 1.40 to 1.52 Å", "C4 and C5": "1 H at 1.09 Å and 3 Cl at 1.77 to 1.78 Å", "C7 and C20": "1 O at 1.35 to 1.37 Å and 2 C at 1.38 to 1.41 Å", "C8": "3 H at 1.09 Å and 1 C at 1.53 Å", "C9 and C17": "1 H at 1.08 to 1.09 Å and 2 C at 1.38 to 1.41 Å (C–C–C 121 to 122°)", "C10": "4 C (1 at 1.52, 1 at 1.53 and 2 at 1.54 Å)", "C11": "1 H at 1.09 Å, 1 O at 1.43 Å and 2 C at 1.54 and 1.55 Å", "C14": "3 H at 1.09 Å and 1 O at 1.43 Å", "H1, H2, H3, H4, H5, H6, H7, H8, H10, H11, H12, H13, H14, H15, H16, H17, H18, H19, H20, H21, H23, H24, H25, H26, H27 and H28": "1 C at 1.08 to 1.10 Å", "H9": "1 O at 0.97 Å, facing 1 O at 1.94 Å (O–H···O 153°)", "H22": "1 O at 0.99 Å, facing 1 O at 1.63 Å (O–H···O 175°)", "O1": "2 C at 1.37 and 1.43 Å (117° apart)", "O2 and O3": "1 H at 0.97 to 0.99 Å and 1 C at 1.35 to 1.43 Å", "Cl1, Cl2, Cl3, Cl4, Cl5 and Cl6": "1 C at 1.77 to 1.78 Å"}, "lowest_mixture_of_other_formulas": [{"formula": "CH4", "space_group": "I-43m", "share_of_atoms": 0.345, "formation_energy_eV_per_atom": -0.258, "structure_is_from": "the Materials Project"}, {"formula": "C", "share_of_atoms": 0.293}, {"formula": "(H3O)Cl", "space_group": "R3m", "share_of_atoms": 0.259, "formation_energy_eV_per_atom": -0.969, "structure_is_from": "the Materials Project"}, {"formula": "HCl", "space_group": "Cmc2_1", "share_of_atoms": 0.103, "formation_energy_eV_per_atom": -0.632, "structure_is_from": "the Materials Project"}], "energy_above_that_mixture_meV_per_atom": 166}, "structure": {"cell": {"a": 6.197, "b": 9.194, "c": 11, "alpha": 104.93, "beta": 94.43, "gamma": 107.86}, "sites": [["C", "1a", 0, 0, 0], ["C", "1a", 0.0016, 0.9628, 0.2088], ["C", "1a", 0.0363, 0.1347, 0.6973], ["C", "1a", 0.0351, 0.5388, 0.8381], ["C", "1a", 0.0608, 0.6385, 0.3743], ["C", "1a", 0.1145, 0.0865, 0.8103], ["C", "1a", 0.1242, 0.2873, 0.5456], ["C", "1a", 0.171, 0.2873, 0.1477], ["C", "1a", 0.1942, 0.2416, 0.6482], ["C", "1a", 0.2145, 0.1313, 0.0875], ["C", "1a", 0.2477, 0.0526, 0.1919], ["C", "1a", 0.3383, 0.2079, 0.8943], ["C", "1a", 0.4081, 0.1593, 0.01], ["C", "1a", 0.4976, 0.4731, 0.558], ["C", "1a", 0.6232, 0.9568, 0.6846], ["C", "1a", 0.7151, 0.9078, 0.7948], ["C", "1a", 0.7352, 0.1222, 0.5371], ["C", "1a", 0.8046, 0.0738, 0.6398], ["C", "1a", 0.8379, 0.956, 0.0929], ["C", "1a", 0.8911, 0.2277, 0.4889], ["C", "1a", 0.916, 0.0441, 0.8856], ["H", "1a", 0.0237, 0.4151, 0.797], ["H", "1a", 0.0454, 0.2731, 0.2119], ["H", "1a", 0.0622, 0.5471, 0.4201], ["H", "1a", 0.0543, 0.896, 0.9615], ["H", "1a", 0.1086, 0.335, 0.0766], ["H", "1a", 0.1497, 0.9742, 0.773], ["H", "1a", 0.3311, 0.3788, 0.2031], ["H", "1a", 0.321, 0.3264, 0.9253], ["H", "1a", 0.3141, 0.2355, 0.3481], ["H", "1a", 0.3379, 0.9683, 0.1592], ["H", "1a", 0.3739, 0.2898, 0.6914], ["H", "1a", 0.4455, 0.0478, 0.9767], ["H", "1a", 0.4775, 0.2205, 0.8385], ["H", "1a", 0.4977, 0.5449, 0.6541], ["H", "1a", 0.4915, 0.0097, 0.7118], ["H", "1a", 0.5668, 0.2501, 0.0686], ["H", "1a", 0.5338, 0.8508, 0.6032], ["H", "1a", 0.5802, 0.5505, 0.5027], ["H", "1a", 0.5898, 0.3904, 0.5639], ["H", "1a", 0.5552, 0.0755, 0.4927], ["H", "1a", 0.5758, 0.8643, 0.8456], ["H", "1a", 0.6671, 0.2291, 0.3562], ["H", "1a", 0.7058, 0.8385, 0.0524], ["H", "1a", 0.7503, 0.0434, 0.1194], ["H", "1a", 0.7762, 0.8078, 0.7577], ["H", "1a", 0.8618, 0.149, 0.9188], ["H", "1a", 0.9642, 0.0245, 0.2992], ["H", "1a", 0.9878, 0.8432, 0.2127], ["O", "1a", 0.2672, 0.3895, 0.4913], ["O", "1a", 0.3886, 0.1605, 0.3094], ["O", "1a", 0.8345, 0.279, 0.3905], ["Cl", "1a", 0.0104, 0.7996, 0.4835], ["Cl", "1a", 0.0838, 0.6352, 0.7174], ["Cl", "1a", 0.2669, 0.6302, 0.9681], ["Cl", "1a", 0.3327, 0.7069, 0.3276], ["Cl", "1a", 0.774, 0.5416, 0.8913], ["Cl", "1a", 0.836, 0.5478, 0.2406]], "relaxed_in": "r²SCAN+rVV10", "before_relaxation": {"source": "a measured one from the Crystallography Open Database", "space_group": "P1", "cell": {"a": 6.315, "b": 9.335, "c": 11.162, "alpha": 104.39, "beta": 95.46, "gamma": 107.77}, "sites": [["C", "1a", 0, 0, 0], ["C", "1a", 0.0002, 0.9662, 0.2078], ["C", "1a", 0.0316, 0.1342, 0.7002], ["C", "1a", 0.0411, 0.5373, 0.8418], ["C", "1a", 0.0477, 0.6319, 0.3766], ["C", "1a", 0.1099, 0.0875, 0.8138], ["C", "1a", 0.1163, 0.2815, 0.5485], ["C", "1a", 0.1583, 0.2833, 0.1466], ["C", "1a", 0.1875, 0.2367, 0.6506], ["C", "1a", 0.2064, 0.1317, 0.0889], ["C", "1a", 0.2422, 0.0546, 0.1923], ["C", "1a", 0.3283, 0.2097, 0.8988], ["C", "1a", 0.3994, 0.1637, 0.0148], ["C", "1a", 0.4842, 0.4679, 0.5619], ["C", "1a", 0.6238, 0.9633, 0.6888], ["C", "1a", 0.7164, 0.9104, 0.7958], ["C", "1a", 0.7341, 0.122, 0.5404], ["C", "1a", 0.8031, 0.075, 0.643], ["C", "1a", 0.8396, 0.9518, 0.0889], ["C", "1a", 0.8879, 0.2241, 0.4927], ["C", "1a", 0.915, 0.0438, 0.8865], ["H", "1a", 0.0348, 0.4264, 0.8056], ["H", "1a", 0.0456, 0.2627, 0.2005], ["H", "1a", 0.0475, 0.5484, 0.418], ["H", "1a", 0.0513, 0.909, 0.9664], ["H", "1a", 0.1002, 0.3191, 0.0792], ["H", "1a", 0.1452, 0.9894, 0.7798], ["H", "1a", 0.2985, 0.3648, 0.1971], ["H", "1a", 0.3057, 0.3124, 0.9266], ["H", "1a", 0.3078, 0.2116, 0.3423], ["H", "1a", 0.3131, 0.9743, 0.159], ["H", "1a", 0.3435, 0.2758, 0.6876], ["H", "1a", 0.4413, 0.0682, 0.988], ["H", "1a", 0.4516, 0.2223, 0.8496], ["H", "1a", 0.4799, 0.5278, 0.6467], ["H", "1a", 0.5149, 0.0151, 0.718], ["H", "1a", 0.5337, 0.2497, 0.0697], ["H", "1a", 0.5398, 0.869, 0.6172], ["H", "1a", 0.5631, 0.5405, 0.5175], ["H", "1a", 0.5645, 0.3944, 0.5678], ["H", "1a", 0.5784, 0.083, 0.5028], ["H", "1a", 0.5945, 0.8744, 0.8424], ["H", "1a", 0.6888, 0.238, 0.3696], ["H", "1a", 0.7338, 0.8425, 0.0517], ["H", "1a", 0.7512, 0.0231, 0.1084], ["H", "1a", 0.7663, 0.8207, 0.76], ["H", "1a", 0.8671, 0.1372, 0.9168], ["H", "1a", 0.9618, 0.0257, 0.2841], ["H", "1a", 0.9885, 0.8607, 0.2152], ["O", "1a", 0.2578, 0.3818, 0.4941], ["O", "1a", 0.3838, 0.1596, 0.3088], ["O", "1a", 0.8299, 0.2749, 0.3936], ["Cl", "1a", 0, 0.7876, 0.4848], ["Cl", "1a", 0.0781, 0.633, 0.724], ["Cl", "1a", 0.2697, 0.632, 0.9698], ["Cl", "1a", 0.3144, 0.7014, 0.3346], ["Cl", "1a", 0.785, 0.5341, 0.8938], ["Cl", "1a", 0.8304, 0.5505, 0.2431]]}}, "measured": ["Measured at 173 K: a = 6.315 Å, b = 9.335 Å, c = 11.162 Å, α = 104.39°, β = 95.46° and γ = 107.77° (Journal of Pharmaceutical Sciences, 2015; COD 1548358). The relaxed volume is 4.8% smaller. In the measured cell, the relaxed fractional coordinates put every atom but H within 0.13 Å of its measured place, and every H within 0.22 Å. A measured place of H is often rough, above all where it was found with X-rays, which hardly see H and put it too near the atom that it is bonded to."], "notes_on_the_results": {"notes": ["DFT reaches this structure both by itself and after a learned potential has taken the relaxation's first steps. No distortion of lower symmetry was looked for, except any that an order of spins or orbitals brings, so the crystal may be unstable against one.", "The strongest bonds, judged by their lengths, form separate C₁₉H₂₆O₃ and CHCl₃ groups, and the shortest contact between those is H–O at 1.63 Å. That joins two of one kind of part, and not parts of different kinds. Between atoms other than H it is O–O at 2.62 Å.", "No moments survive from a start with parallel spins.", "The band gap is indirect, from Γ to the zone-boundary point k = (0, 0.5, −0.5). The least direct gap lies at the zone-boundary point k = (0, 0, 0.5). Here k is in the reciprocal axes of the conventional cell."]}, "run_times": {"relaxation_and_ground_state": ["The learned potential PET-MAD, first guess at the structure, which DFT may not use (58 atoms): 56 s on 4 vCPUs (AMD EPYC).", "r²SCAN+rVV10 single point, 2 runs (58 atoms, spin-polarised): 18 s (16 k-points) and 30 s (24 k-points) on 16 vCPUs (AMD EPYC).", "r²SCAN+rVV10 relaxation, 3 runs (58 atoms): from 20 s (12 k-points, 9 steps) to 46 s (16 k-points, 12 steps) on 16 vCPUs (AMD EPYC), summing to 99 s.", "r²SCAN+rVV10 single point with band energies, 2 runs (58 atoms, 24 k-points): 19 s (bands at 30 k-points) and 33 s (bands at 85 k-points) on 16 vCPUs (AMD EPYC).", "Together these used 57 vCPU-minutes."]}}